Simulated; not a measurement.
{"formula": "Y(OH)Se", "space_group": "P2_1/m", "property": "band gap under pressure", "method": {"name": "r²SCAN, from cells of slightly less and more volume with the shape and atoms relaxed, at 0 K", "program": "dft", "known_error": "In our tests of r²SCAN on nine mostly stiff crystals without moments, the gap's dE/d ln V was on average 1.0 eV from the measured one and its dE/dP 7 meV per GPa, though a soft crystal's error per GPa can be many times that."}, "notes": ["The remaining notes are on the crystal's structure and ground state.", "The gap in r²SCAN is typically 20 to 30% too narrow, by our tests."], "values": {"gap_slope_with_pressure_meV_per_GPa": -17.5, "gap_slope_with_log_volume_eV": 1.15, "least_direct_gap_slope_with_log_volume_eV": 1.41, "hydrostatic_bulk_modulus_GPa": 65.5}, "structure": {"cell": {"a": 5.707, "b": 4.007, "c": 6.441, "beta": 114.33}, "sites": [["Y", "2e", 0.147, 0.25, 0.2792], ["O", "2e", 0.8315, 0.25, 0.9049], ["H", "2e", 0.6568, 0.25, 0.895], ["Se", "2e", 0.6861, 0.25, 0.3532]], "relaxed_in": "r²SCAN", "starting_structure": "a calculated one, made by putting other elements into a structure from the Materials Project or the Crystallography Open Database and relaxing it with the learned potential PET-OMat"}, "ground_state": {"method": "r²SCAN", "program": "dft", "energy_above_hull_meV_per_atom": 0, "band_gap_eV": 2.54, "magnetic_order": "none"}, "notes_on_the_results": {"notes": ["With 2% less and more volume (steps of 0.02 in ln V), and the shape and atoms relaxed, the pressure changes by +1.37 and −1.25 GPa, which is a bulk modulus of 65.5 GPa. Each 1% of volume changes a by 0.21%, b by 0.37% and c by 0.40%, and the angles too.", "The r²SCAN gap changes by −24 meV when squeezed and by +22 meV when stretched, so dE/d ln V is 1.15 eV and dE/dP is −17.5 meV per GPa.", "The least direct gap changes by −29 meV when squeezed and by +27 meV when stretched, so its dE/d ln V is 1.41 eV and its dE/dP is −21.5 meV per GPa."]}, "run_times": {"this_property": ["r²SCAN relaxation in a fixed cell, 7 runs (8 atoms, 294 k-points): from 8 s (1 step) to 15 s (4 steps) on 16 vCPUs (Intel Xeon), summing to 79 s.", "r²SCAN single point with band energies, 3 runs (8 atoms, 72 k-points, bands at 74 k-points): 10 to 11 s each on 4 vCPUs (Intel Xeon), summing to 32 s.", "Together these used 23 vCPU-minutes."]}}